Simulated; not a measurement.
{"property": "core-level binding energies and their shifts (XPS)", "surface": "bare Ru(0001)", "species": "GaMe3 (trimethylgallium), adsorbed whole. Its Ga is bonded to 3 Ru of the surface; 3 of its C are each bonded to 1 Ru of the surface.", "structure_from": "r²SCAN+rVV10 in our DFT code relaxed it, after a search with a learned potential. It's the lowest structure found in which the adsorbate stays whole, but the search also met a lower product of a reaction. In that functional it lies at -1.88 eV from the clean slab and the free adsorbate.", "series": ["Core levels after adsorption of compounds of Ga on bare Ru(0001), changing the ligands", "Core levels after adsorption of the compounds MMe3 on bare Ru(0001), changing the central atom M", "Core levels after adsorption of GaMe3 on the close-packed faces of bare metals, changing the metal", "Core levels after adsorption of GaMe3 on the metals, nitrides and oxides that meet in selective deposition, changing the surface", "Core levels after adsorption of GaMe3 on Ru(0001), changing how the surface is ended"], "slab": "The slab was cut from the bulk crystal, with 4 atomic layers. The lowest 2 are held at the bulk's places. Here its cell has 64 Ru, Ga, 3 C and 9 H in all, on 1.01 nm², which makes 0.99 of the added species per nm².", "definition": "A binding energy is the energy that takes one electron out of that atom's core shell, with the other electrons relaxed and the nuclei held, as in the main line of an X-ray photoelectron spectrum (XPS). It counts from the Fermi level. For a shift from a gas, the clean face's work function is added. A shift is this line less the other, so that a positive one is a higher binding energy. Its initial-state part is the change in the depth of the shell's Kohn–Sham level without a hole, and its final-state part is the rest, which is negative where the hole is better screened. Satellites, multiplets and vibrations are left out.", "method": "Plane-wave PAW DFT in VASP 6.6.1, in r²SCAN, RPBE and PBEsol, all on that one structure, with a cutoff of 450 eV, real-space projectors, Gaussian smearing of 0.15 eV, a shifted 3×3 mesh, and the Coulomb kernel cut off across the vacuum. The PAW files are Ru, Ga_d, C and H. Each energy is the difference of two self-consistent total energies, with and without the hole (ΔSCF). The hole is spherical and has no spin, and the rest of the core is frozen. The runs have no spin. The electron goes to the Fermi level. Our own classical correction, for a charge and its mirror image with the calculated dipole, takes out the repulsion of the hole's periodic images. Charges are Bader's, from critic2, and count the hole's own. They're only a rough guide to a shift, since a hole makes its atom's basin swell, and the border between two atoms of one element moves easily. So a species' gain of Bader electrons overstates what the hole draws from the slab, most of all where its atom is bonded to the surface. A bond here is a distance within about 0.4 Å of the sum of two covalent radii.", "scale": "The calculation gives only differences, so each functional is made to match one measured line of each element, which no shift depends on: Ga 2p3/2 at 1116.4 eV from the Fermi level in gallium (as given by the X-Ray Data Booklet); C 1s at 290.84 eV in CH4 gas (as given by Wang and Chong, 2025); Ru 3d5/2 at 280 eV from the Fermi level in ruthenium (as given by the X-Ray Data Booklet).", "known_errors": "Our lab check was on faces of metals, clean and with atoms or small molecules. r²SCAN missed 19 measured shifts of the substrate's own top atoms by 0.07 eV on average, or 20% of their mean size (RPBE by 0.06 eV and PBEsol by 0.06 eV), and by 0.1 at most, and had the right sign in 15 of the 15 of 0.2 eV or more. It missed 34 binding energies by 0.20 eV on average, or 0.05% (RPBE by 0.26 eV and PBEsol by 0.27 eV), and by 0.7 at most. In a change of those from one species or surface to another it missed by 0.29 eV, or 23% of the changes' mean size. That met our own marks. It had no case like this one, with such a species on this sort of substrate, so these values' errors may be larger. The scale of Ga is set in a metallic crystal, and carries over to other materials less well. On such scales r²SCAN's binding energies of gases were off from measurements by -0.1 to +0.1 eV for Sn, -1.2 to -0.3 eV for Ti, -1.1 to -0.3 eV for Cr, +0.3 to +0.4 eV for Fe and +0.2 to +0.9 eV for Co (at most 0.3%), and no other element was tested. A distance between such a line and another element's has that error too, and shifts between like compounds should be surer. On the molecules by which we chose the PAW files, r²SCAN's shifts differed on average from those of all-electron PySCF, whose whole core relaxes, by 0.04 eV for Ga (2%; 4 molecules; 0.29 eV in the final-state part alone), 0.05 eV for C (1%; 10 molecules; 0.03 eV in the final-state part alone) and 0.34 eV for Ru (5%; 3 molecules; 0.07 eV in the final-state part alone). In tests on Al, Cu or Ru, a line moved by 0.02 eV on average and 0.07 at most with the holes twice as far apart, at the same coverage (6 holes, in PBEsol); by 0.01 eV on average and 0.02 at most with a finer k-mesh (6 holes, in PBEsol); by 0.04 eV on average and 0.14 at most with a cutoff of 600 eV and exact projectors (6 holes, in r²SCAN). At the top of a tall species the holes' distance moved one by 0.11 eV. No thicker slab of a metal was tested. No shift of a surface species from a free molecule was checked against measurements, and such a one also has the error of the face's vacuum level. The lines are for this coverage, and include the field of the species in the other cells. In three PBEsol tests outside metals, a quarter of the coverage moved a line by 0.14 to 0.37 eV, or 14 to 27% of the species' change to the vacuum level. A line also depends on its structure: bonds 0.02 Å shorter moved one molecule's Hf 4f by 0.22 eV.", "substrate": {"about": "Its own lines are of a hole in a supercell of 96 atoms of the bulk crystal, at the slab's calculated lattice. The scales' crystals have lattices of their own, so even a pure metal's line can differ a little from the one that sets its scale.", "binding_energy_eV": {"Ru 3d5/2": {"r²SCAN": 279.99, "RPBE": 280.0, "PBEsol": 279.99}}, "clean_face's_work_function_eV": {"r²SCAN": 5.05, "RPBE": 4.87, "PBEsol": 5.17}, "work_function_with_the_species_in_r²SCAN_eV": 4.19}, "lines": [{"line": "Ga 2p3/2", "atom": "Ga1", "which_is": "Ga in GaMe3, bonded to 3 C, and to 3 Ru of the surface", "atoms_like_it_with_itself": 1, "bond_lengths_ang": {"C": [2.02, 2.02, 2.03], "surface Ru": [2.58, 2.58, 2.58]}, "height_over_the_clean_face's_outermost_heavy_atom_ang": 2.1, "binding_energy_eV": {"r²SCAN": 1116.2, "RPBE": 1116.15, "PBEsol": 1116.12}, "shifts": [{"from": "free GaMe3's Ga bonded to 3 C", "eV": {"r²SCAN": -1.91, "RPBE": -1.99, "PBEsol": -1.78}, "initial-state_part_in_r²SCAN_eV": 1.13, "final-state_part_in_r²SCAN_eV": -3.04}], "in_r²SCAN": {"bader_charge_without_and_with_the_hole_e": [1.06, 1.16], "species'_gain_of_bader_electrons_with_the_hole": 0.76, "correction_for_the_hole's_images_already_included_eV": -0.01}}, {"line": "C 1s", "atom": "C2", "which_is": "C in GaMe3, bonded to 3 H and Ga, and to Ru of the surface", "atoms_like_it_with_itself": 3, "bond_lengths_ang": {"H": [1.09, 1.09, 1.11], "Ga": [2.02], "surface Ru": [2.56]}, "height_over_the_clean_face's_outermost_heavy_atom_ang": 2.6, "binding_energy_eV": {"r²SCAN": 283.41, "RPBE": 283.45, "PBEsol": 283.47}, "shifts": [{"from": "free GaMe3's C bonded to 3 H and Ga", "eV": {"r²SCAN": -1.12, "RPBE": -1.24, "PBEsol": -1.03}, "initial-state_part_in_r²SCAN_eV": 1.75, "final-state_part_in_r²SCAN_eV": -2.87}], "in_r²SCAN": {"bader_charge_without_and_with_the_hole_e": [-0.41, -1.22], "species'_gain_of_bader_electrons_with_the_hole": 0.56, "correction_for_the_hole's_images_already_included_eV": -0.02}}, {"line": "Ru 3d5/2", "atom": "Ru3", "which_is": "surface Ru bonded to 9 Ru, and to C and Ga of the species", "atoms_like_it_with_itself": 3, "bond_lengths_ang": {"Ru": "2.61 to 2.83", "species C": [2.56], "species Ga": [2.58]}, "height_over_the_clean_face's_outermost_heavy_atom_ang": 0.1, "binding_energy_eV": {"r²SCAN": 279.71, "RPBE": 279.71, "PBEsol": 279.74}, "shifts": [{"from": "the substrate's own line", "eV": {"r²SCAN": -0.29, "RPBE": -0.28, "PBEsol": -0.25}, "initial-state_part_in_r²SCAN_eV": -0.24, "final-state_part_in_r²SCAN_eV": -0.05}], "in_r²SCAN": {"bader_charge_without_and_with_the_hole_e": [-0.01, -0.27], "correction_for_the_hole's_images_already_included_eV": 0.0}}], "agreement_of_the_functionals": {"shifts_whose_sign_they_agree_on": 3, "shifts_whose_sign_they_disagree_on": 0, "their_mean_span": "0.15 eV, or 14% of the shifts' mean size"}, "clean_face's_top_atoms'_binding_energies_in_r²SCAN_eV": ["Ru bonded to 9 Ru, 0.0 Å deep: 279.65", "Ru bonded to 12 Ru, 2.0 Å deep: 280.16"], "structure": {"about": "In Å, with z along the outward normal. The atoms with lines are numbered, and the rest of the species and the slab's nearest atoms follow.", "cell_ang": [[10.788, 0.0, 0.0], [-5.394, 9.343, 0.0], [0.0, 0.0, 20.0]], "atoms": ["Ga1 0.00 0.00 0.00", "C2 -1.69 -0.98 0.54", "Ru3 0.00 1.63 -2.00", "H -2.45 -1.42 -0.14", "H -2.24 -0.26 1.15", "H -1.34 -1.83 1.14", "C 1.70 -0.98 0.53", "H 1.35 -1.82 1.13", "H 2.25 -0.25 1.12", "H 2.46 -1.42 -0.15", "C 0.01 1.95 0.54", "H 0.01 2.84 -0.14", "H -0.89 2.07 1.15", "H 0.92 2.07 1.13", "Ru 1.41 -0.81 -2.00", "Ru -1.41 -0.82 -2.00", "Ru -2.69 6.20 -2.08", "Ru -6.71 -0.77 -2.08", "Ru -1.35 2.33 -4.12", "Ru 1.35 2.33 -4.12", "Ru 1.37 3.92 -2.08", "Ru 2.69 6.20 -2.08", "Ru -1.37 3.91 -2.08", "Ru -4.08 -0.77 -2.08", "Ru 0.00 0.00 -4.06", "Ru 2.73 1.58 -2.08", "Ru -2.73 1.58 -2.08", "Ru 5.39 6.18 -2.08"]}, "run_times": ["the ground state of a slab in VASP, in PBEsol and then RPBE and then r²SCAN (77 atoms): 1,040 s on 16 vCPUs (Intel Xeon).", "a core hole of a slab in VASP, in PBEsol and then RPBE and then r²SCAN, 3 runs (77 atoms): 1,053 to 1,352 s each on 16 vCPUs (AMD EPYC, Intel Xeon)."]}